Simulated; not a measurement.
{"formula": "ZrAl2Ge2", "space_group": "Cmcm", "property": "electric field gradients and quadrupole couplings", "method": {"name": "r²SCAN", "program": "dft", "known_error": "In our tests on 74 crystals, 83 quadrupole couplings of various elements lay typically 10% from the measured ones, and within 25% four times in five, though small ones can be far off."}, "notes": ["The gradients are for atoms at rest. Vzz is the tensor's principal value of largest size. A coupling is the size of eQVzz/h, for the isotope's tabulated quadrupole moment Q (Stone, IAEA, INDC(NDS)-0833, 2021). A site's number counts its element's sites in the structure's order."], "caution": "Some of these results are doubtful; see the notes after them.", "structure": {"cell": {"a": 3.826, "b": 23.693, "c": 3.837}, "sites": [["Zr", "4c", 0, 0.1579, 0.25], ["Al", "4c", 0, 0.5454, 0.25], ["Al", "4c", 0, 0.9554, 0.25], ["Ge", "4c", 0, 0.3746, 0.25], ["Ge", "4c", 0, 0.7499, 0.25]], "relaxed_in": "r²SCAN", "starting_structure": "a calculated one from the Alexandria database"}, "values": {"sites": {"Zr": {"Vzz_1e21_V_per_m2": -0.21, "asymmetry": 0.05, "isotope": "91Zr", "quadrupole_coupling_size_MHz": 0.907, "highest_NQR_line_MHz": 0.272}, "Al1": {"Vzz_1e21_V_per_m2": 0.4, "asymmetry": 0.03, "Vzz_axis": "along b", "isotope": "27Al", "quadrupole_coupling_size_MHz": 1.41, "highest_NQR_line_MHz": 0.422}, "Al2": {"Vzz_1e21_V_per_m2": 0.4, "asymmetry": 0.36, "Vzz_axis": "along b", "isotope": "27Al", "quadrupole_coupling_size_MHz": 1.41, "highest_NQR_line_MHz": 0.413}, "Ge1": {"Vzz_1e21_V_per_m2": 9.01, "asymmetry": 0.0, "isotope": "73Ge", "quadrupole_coupling_size_MHz": 42.7, "highest_NQR_line_MHz": 7.12}, "Ge2": {"Vzz_1e21_V_per_m2": -12.3, "asymmetry": 0.0, "isotope": "73Ge", "quadrupole_coupling_size_MHz": 58.5, "highest_NQR_line_MHz": 9.75}}}, "ground_state": {"method": "r²SCAN", "program": "dft", "energy_above_hull_meV_per_atom": 96, "magnetic_order": "none"}, "notes_on_the_results": {"notes": ["By Löwdin's projections, Al1's p orbital along the axis of Vzz holds 0.68 electrons, and the two across it 0.68 each on average; Al2's p orbital along the axis of Vzz holds 0.69 electrons, and the two across it 0.69 each on average. These counts move charge from anions to cations, so they compare only between sites with like neighbours, and to about 0.03 electron. In our tests an imbalance of under 0.2 electron followed the gradient poorly.", "At Zr, Ge1 and Ge2, a coarser mesh of k-points may change the gradient by up to a quarter, or by 0.04 × 10²¹ V/m² where it is small."]}, "run_times": {"this_property": ["r²SCAN single point with electric field gradients, 2 runs (10 atoms): 15 s (1,512 k-points) and 18 s (2,700 k-points) on 16 vCPUs (AMD EPYC).", "r²SCAN single point (10 atoms, 640 k-points): 15 s on 16 vCPUs (Intel Xeon).", "Together these used 13 vCPU-minutes."]}}